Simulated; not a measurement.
{"formula": "Ca3AsP", "space_group": "P2_1/c", "property": "electronic permittivity and Born charges", "method": {"name": "HSE06 perturbation theory, with the ions held, on the structure from r²SCAN+rVV10", "program": "dft", "known_error": "In our tests of HSE06 on 19 crystals without moments, the electronic permittivity was typically 2% from the measured one, and at worst 35% too low."}, "notes": ["The indices and the reflectance, at normal incidence, hold well below the gap and above the vibrations, and the polarisability is by Clausius and Mossotti's relation. A single permittivity is a mean over directions, and the single index and the reflectance follow from the mean electronic permittivity. The principal indices are listed lowest first, and the birefringence is their spread.", "Tensors have x along a and y in the plane of a and b, and a Born tensor is that of the atom at its site's listed position, with a row for each direction of the field. An element's sites are numbered in the structure's order.", "The structure's stability wasn't tested in HSE06.", "The remaining notes are on the crystal's structure and ground state.", "The gap in r²SCAN+rVV10 is typically 20 to 30% too narrow, by our tests."], "caution": "Some of these results are doubtful; see the notes after them.", "values": {"electronic_permittivity": 7.4, "refractive_index": 2.72, "principal_refractive_indices": [2.69, 2.706, 2.765], "birefringence": 0.076, "reflectance_below_the_gap": 0.214, "electronic_polarisability_Å3_per_formula_unit": 21.4, "electronic_permittivity_tensor": [[7.23, 0, 0], [0, 7.65, 0], [0, 0, 7.32]], "born_charges_e": [{"site": "Ca1", "mean": 1.98, "tensor": [[1.62, -0.23, -0.07], [-0.3, 2.23, -0.06], [-0.09, -0.13, 2.09]]}, {"site": "Ca2", "mean": 2.12, "tensor": [[2.63, -0.08, 0.15], [-0.04, 1.95, 0.27], [0.24, 0.43, 1.78]]}, {"site": "Ca3", "mean": 2.11, "tensor": [[2.12, -0.03, -0.08], [-0.1, 1.99, -0.36], [-0.12, -0.34, 2.21]]}, {"site": "As", "mean": -3.01, "tensor": [[-3.05, -0.03, 0.09], [-0.07, -2.87, 0.16], [0.07, -0.01, -3.13]]}, {"site": "P", "mean": -3.19, "tensor": [[-3.33, 0.01, -0.08], [0.03, -3.3, 0.05], [-0.11, -0.04, -2.95]]}]}, "structure": {"cell": {"a": 8.356, "b": 7.879, "c": 8.093, "beta": 98.26}, "sites": [["Ca", "4e", 0.0609, 0.0098, 0.222], ["Ca", "4e", 0.2769, 0.1103, 0.5876], ["Ca", "4e", 0.3758, 0.6962, 0.4969], ["As", "4e", 0.4169, 0.0746, 0.262], ["P", "4e", 0.056, 0.7187, 0.0111]], "relaxed_in": "r²SCAN+rVV10", "starting_structure": "a calculated one from the Alexandria database"}, "ground_state": {"method": "r²SCAN+rVV10", "program": "dft", "energy_above_hull_meV_per_atom": 36, "magnetic_order": "none"}, "notes_on_the_results": {"notes": ["Where the gap without exact exchange is narrow or closed, as it is here, HSE06's electronic permittivity can be far off."]}, "run_times": {"this_property": ["HSE06 single point (20 atoms, 3×3×3 k-mesh): 60 s on 16 vCPUs (Intel Xeon).", "HSE06 DFPT permittivity and Born charges with their ground state (20 atoms, 3×3×3 k-mesh, further k-points of its own for the field's response): 7.1 min on 32 vCPUs (Intel Xeon).", "Together these used 4.1 vCPU-hours."]}}